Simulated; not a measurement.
{"formula": "Ba2PdF6", "space_group": "Cmce", "property": "lattice thermal conductivity", "of": {"temperature_K": 300}, "method": {"name": "the phonons' Boltzmann equation with three-phonon, four-phonon and isotope scattering, and wave-like tunnelling between branches, on forces from r²SCAN", "program": "The DFT code, phono3py 4.13 and FourPhonon 1.3, with our own scripts for the force constants", "known_error": "In our tests near 300 K, some in PBEsol, crystals that were too anharmonic for this method or had imaginary modes came out at 0.3 to 4 times the measured value."}, "notes": ["An element's sites are numbered in the order in which the structure lists them.", "Wavevectors q are in the reciprocal axes of the conventional cell.", "The remaining notes are on the crystal's structure and ground state.", "In our tests on compounds of Rh, Ir, Pd, Pt or Au with oxygen or a halogen, the gap in r²SCAN was typically 30 to 50% narrower than HSE06's, which may itself be too wide."], "caution": "Some of these results are doubtful; see the notes after them.", "structure": {"cell": {"a": 17.09, "b": 6.199, "c": 6.193}, "sites": [["Ba", "8d", 0.3396, 0, 0], ["Pd", "4a", 0, 0, 0], ["F", "8e", 0.25, 0.244, 0.25], ["F", "16g", 0.0825, 0.1581, 0.8416]], "relaxed_in": "r²SCAN", "starting_structure": "a measured one from the Crystallography Open Database"}, "values": {"conductivity_W_per_m_K": null}, "ground_state": {"method": "r²SCAN", "program": "dft", "energy_above_hull_meV_per_atom": 0, "magnetic_order": "none"}, "notes_on_the_results": {"notes": ["The conductivity isn't settled, since at 300 K the calculated widths of its phonons are on average 9.9% of their frequencies, and we trust this perturbation theory only up to 8%. Without four-phonon scattering, whose calculated rates are unsure once they are so high, the mean width would be 3.6%. The fitted force constants give no imaginary phonon.", "The solution itself came to 0.93 W/(m K), as a mean over directions. That and the figures below may be far off, and count as no values. In our tests, crystals that were too anharmonic mostly came out at 0.4 to 0.9 times their measured conductivities, but CuI at 4 times. The force constants were fitted to the forces in 78 randomly displaced supercells, with Born charges found by perturbation theory with r²SCAN.", "By direction, the solution came to 0.86 W/(m K) along a, 0.93 along b and 1.00 along c.", "The heat capacity is 2.04 MJ/(m³ K). In displacements as large as classical thermal motion's, the cubic forces are 23% of the harmonic ones. The strongest bonds set that figure, which says little of a loosely held atom. Over all the modes, most of which carry little heat, the phonons' widths are on average 9.9% of their frequencies, and would be 3.6% without four-phonon scattering. Four-phonon collisions make 27% of the scattering of those that carry the heat.", "Half of the heat is carried by phonons below 66 cm⁻¹, and nine tenths below 210, in a spectrum that reaches 561 and whose widest gap runs from 334 to 434. Half is carried by free paths of over 2.2 nm, in modes that hold 3.7% of the heat capacity. Half is carried by phonons that are faster than 1.6 km/s, and half by those that live longer than 1.6 ps. These medians follow whichever modes still carry the heat, so more scattering can raise them.", "By frequency, in steps of 50 cm⁻¹ from zero, the shares of the heat are 40, 30, 14, 4, 7 and 3%, with 3% above 300. By branch, counted from the lowest at each wavevector, the first 6 carry 10, 19, 11, 1, 2 and 3%, and the other 48 together 54%.", "These are the 8 modes with the largest shares of the heat on this mesh of 486 wavevectors, each with its number of equivalent wavevectors, its frequency, speed and lifetime, and their joint share: branch 3 at q = (0, 0, 1/9), ×2, 23 cm⁻¹, 3.8 km/s, 17 ps, 3.8%; branch 2 at q = (0, 1/9, 0), ×2, 13 cm⁻¹, 2.2 km/s, 38 ps, 2.7%; branch 1 at q = (1/3, 0, 1/9), ×4, 17 cm⁻¹, 1.9 km/s, 25 ps, 2.4%; branch 3 at q = (0, 1/9, 0), ×2, 23 cm⁻¹, 3.8 km/s, 10.0 ps, 2.2%; branch 2 at q = (0, 0, 1/9), ×2, 13 cm⁻¹, 2.2 km/s, 28 ps, 2.1%; branch 2 at q = (1/3, 1/9, 0), ×4, 18 cm⁻¹, 2.0 km/s, 18 ps, 2.0%; branch 2 at q = (1/3, 0, 1/9), ×4, 17 cm⁻¹, 2.0 km/s, 16 ps, 1.9%; branch 3 at q = (1/3, 0, 0), ×2, 28 cm⁻¹, 4.2 km/s, 6.2 ps, 1.9%. The modes nearest Γ also stand for the longer waves that the mesh misses, so their shares, and those of the lowest frequencies, depend on the mesh. The four-phonon rates are sampled at random, so the lifetime and share of a mode that is scattered mostly that way can be far off.", "It would be 70% higher without four-phonon scattering, the same with one isotope of each element, and the same by relaxation times, which treat every collision as resisting the flow. The rise without four-phonon scattering is more than those collisions' share suggests, partly since it rests on modes with little other scattering, which are sampled coarsely. Tunnelling between modes gives 35% of it, or 0.33 W/(m K), which is left out of the shares of the heat above. Our own correction for the longest sound waves, which phono3py's mesh samples poorly, gives 7% of the conductivity. In grains of 100 nm, whose walls scatter every phonon, it is 0.86 W/(m K), or 92% as much. Of the heat in those grains, tunnelling aside, half is carried below 77 cm⁻¹ and nine tenths below 216, and the lowest three branches carry 33%. With the bulk crystal's tunnelling, the conductivity within such a grain is 0.80 W/(m K) along a, 0.87 along b and 0.91 along c. Tunnelling isn't calculated again for the mean values without four-phonon scattering, with one isotope of each element and in grains, but is held at 0.33 W/(m K).", "By the fitted force constants, the lowest optical mode at Γ is 44 cm⁻¹, with 94% of its kinetic energy on F (94% on F2); and the lowest mode of the waves that double the cell, at the zone-boundary point q = (1, 0, 0), is 24 cm⁻¹, with 66% of its kinetic energy on Ba and 34% on F (25% on F2). Under 40 cm⁻¹ the fit can be off by tens of cm⁻¹, and can hide a weak instability.", "At 300 K its phonons are strongly damped. Heat then also shifts their frequencies, which is left out, and can change the value by a third or more.", "A separate calculation of its harmonic spectrum, by frozen waves, found no imaginary mode at its own wavevectors."]}, "run_times": {"this_property": ["Drawing of randomly displaced supercells: 2 s on 4 vCPUs (Intel Xeon).", "r²SCAN single point, 60 runs: from 9 s (90 atoms, 2 k-points) to 79 s (90 atoms, 4 k-points) on 16 vCPUs (AMD EPYC), summing to 16 min.", "r²SCAN single point, 22 runs: from 22 s to 30 s (both of those: 54 atoms, 4 k-points) on 4 vCPUs (AMD EPYC), summing to 9.6 min.", "r²SCAN DFPT permittivity and Born charges with their ground state (18 atoms, 75 k-points, further k-points of its own for the field's response): 19 s on 16 vCPUs (AMD EPYC).", "phono3py and FourPhonon, phonon Boltzmann transport with three-phonon scattering and randomly sampled four-phonon processes, after a fit of force constants to given forces (18 atoms, 486 three-phonon q-points): 6.7 min on 16 vCPUs (AMD EPYC).", "Together these used 6.7 vCPU-hours."]}}